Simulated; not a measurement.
{"formula": "La5Si3O", "space_group": "P6_3/mcm", "property": "Bader charges", "method": {"name": "r²SCAN, with Bader's analysis of the density", "program": "our DFT code", "known_error": "In our tests on over 100 crystals, our DFT code's and VASP's mean charges of an element differed by 0.01 e in the median, and by about 0.3 e at most, in perchlorates, where our DFT code's match a calculation with all the electrons."}, "notes": ["Sites are numbered by element in the order of the structure's list, and are given only where an element's atoms differ by 0.05 e or more.", "A Bader charge is not an oxidation state: in a salt it's usually smaller, and in an alloy it also counts how the atoms share the space.", "Our own script averages the atoms' charges, and gives any maximum of the density on a bond between two like atoms of a non-metal or metalloid to those atoms.", "Electrons between the atoms, as in an electride, count as an atom's unless the density has a maximum there."], "caution": "The crystal's structure or ground state is in some doubt; see the notes after the results.", "structure": {"cell": {"a": 8.952, "c": 6.72}, "sites": [["La", "4d", "1/3", "2/3", 0], ["La", "6g", 0.2296, 0, 0.25], ["Si", "6g", 0.6019, 0, 0.25], ["O", "2b", 0, 0, 0]], "relaxed_in": "r²SCAN", "starting_structure": "a guess, made by putting other elements into a known structure and scaling its cell"}, "values": {"mean_charges_e": {"La": 1.41, "Si": -1.88, "O": -1.43}, "charges_of_unlike_sites_e": {"La1": 1.26, "La2": 1.51}, "mean_basin_volumes_Å3": {"La": 23.5, "Si": 33.8, "O": 14.2}}, "ground_state": {"method": "r²SCAN", "program": "our DFT code", "energy_above_hull_meV_per_atom": 25, "magnetic_order": "none"}, "notes_on_the_results": {"notes": ["The remaining notes are on the crystal's structure and ground state.", "Another structure of this formula, one from Alexandria in space group I4/mcm, lies 7 meV per atom below the crystal."]}, "run_times": {"this_property": ["Our DFT code, r²SCAN single point with Bader charges (18 atoms, 288 k-points): 24 s on 16 vCPUs (AMD EPYC)."]}}